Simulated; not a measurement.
{"formula": "Sc5NSe4", "space_group": "I4/m", "property": "magnetic ground state among collinear orders", "method": {"name": "r²SCAN", "program": "dft", "known_error": "On metals with no moment on V to Ni or in an f shell in our tests, it told rightly whether a magnet has a net moment or is an antiferromagnet in 4 of 7, gave moments to 7 of 18 that have no magnetic order, and made weak magnets' moments several times too large. Its competing phases and elements may have used any of our builds. Put on one zero, their energies agreed within 0.13 meV per atom in nine of ten, but about one magnetic run in fifty ended in another state."}, "notes": ["The moments are spins alone, and a site's is that within a sphere whose radius is about 0.4 of its atom's shortest bond.", "A label such as Sc2 counts that element's sites, in the structure's order."], "caution": "Some of these results are doubtful; see the notes after them.", "values": {"magnetic_order": "ferromagnetic", "kind_of_order_is_decided_in_this_method": false, "net_moment_μB_per_formula_unit": 0.41, "magnetisation_T": 0.026, "site_moments_μB": {"Sc2": 0.06}, "spin_polarisation_at_fermi_level_percent": -30, "list_of_orders": [{"order": "parallel spins", "energy_meV_per_magnetic_atom": 0}, {"order": "no moments", "energy_meV_per_magnetic_atom": 2.2}]}, "structure": {"cell": {"a": 8.411, "c": 5.301}, "sites": [["Sc", "2a", 0, 0, 0], ["Sc", "8h", 0.2524, 0.4139, 0], ["N", "2b", 0, 0, 0.5], ["Se", "8h", 0.0939, 0.6949, 0]], "relaxed_in": "r²SCAN", "starting_structure": "a calculated one from the Alexandria database"}, "ground_state": {"method": "r²SCAN", "program": "dft", "energy_above_hull_meV_per_atom": 107}, "notes_on_the_results": {"notes": ["By their coarse meshes of k-points, the list's energies can be several meV off.", "The polarisation is averaged over about 0.1 eV, and is negative since it favours the minority spin.", "The magnetic order is undecided, since the lowest states are too close to rank with confidence. One of them has no moments, and the values are for another. The pairs that N or Se bridges at over 140° are Sc–N–Sc at 4.41 Å (180°); and Sc–Se–Sc at 5.30 Å (159°) and 5.77 Å (172°). DFT often gives a metal weak moments that the real one lacks, so this one's may not be real.", "This is the lowest state found from eight collinear starts. The list's distances and energies, per magnetic atom, are from rougher runs with fewer k-points, on the structure relaxed from parallel spins. With the two compared states relaxed and with the full k-points, the best other state lies 2.2 meV per magnetic atom higher. The atoms that count as magnetic here are 4/5 of the Sc."]}}